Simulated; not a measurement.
{"formula": "Mg4AgGa2", "space_group": "Cmmm", "property": "relaxed structure and formation energy", "method": {"name": "r²SCAN", "program": "dft", "known_error": "On alloys and other crystals with few anions or none in our tests, it missed measured formation enthalpies by 0.05 eV per atom and volumes by 1.5% on average. Its competing phases and elements may have used any of our builds. Put on one zero, their energies agreed within 0.13 meV per atom in nine of ten, but about one magnetic run in fifty ended in another state."}, "notes": ["A learned potential took the relaxation's first steps, and DFT finished it. No distortion of lower symmetry was looked for, except any that an order of spins or orbitals brings, so the crystal may be unstable against one.", "The hull is built from a list of measured and predicted phases of these elements, in the same method. Most of those were relaxed by a learned potential and then loosely by DFT, which in a few left the potential's cell as it was.", "In our tests the cohesive energies of 22 transition metals missed by 0.4 eV per atom on average, and a compound carries its elements' errors in proportion.", "The states at the Fermi level are averaged over about 0.1 eV.", "A label such as Mg1 counts that element's sites, in the structure's order.", "The formation energy is relative to hcp Mg, fcc Ag and α-Ga.", "Our list of phases has no other structure of this formula, so none was compared."], "structure": {"cell": {"a": 7.035, "b": 8.922, "c": 4.46}, "sites": [["Mg", "4e", 0.25, 0.25, 0], ["Mg", "4h", 0.2777, 0, 0.5], ["Ag", "2a", 0, 0, 0], ["Ga", "4j", 0, 0.2322, 0.5]], "relaxed_in": "r²SCAN", "before_relaxation": {"source": "a calculated one from the Alexandria database", "space_group": "Cmmm", "cell": {"a": 7.243, "b": 8.924, "c": 4.438}, "sites": [["Mg", "4e", 0.25, 0.25, 0], ["Mg", "4h", 0.2837, 0, 0.5], ["Ag", "2a", 0, 0, 0], ["Ga", "4j", 0, 0.2281, 0.5]]}}, "values": {"formation_energy_eV_per_atom": -0.113, "energy_above_hull_meV_per_atom": 63, "cohesive_energy_eV_per_atom": 2.31, "band_gap_eV": 0.0, "states_at_fermi_level_per_eV_per_atom": 0.3, "unenhanced_sommerfeld_coefficient_mJ_per_K2_per_mol_of_atoms": 0.72, "density_g_per_cm3": 4.09, "volume_Å3_per_atom": 20.0, "magnetic_order": "none", "dimensions_of_bonding": 3, "is_polar": false, "nearest_neighbours_Å": {"Mg–Ag": 2.84, "Mg–Ga": 2.84}, "neighbours": {"Mg1": "2 Ag at 2.84 Å, 4 Ga at 2.84 Å and 6 Mg (4 at 3.16 and 2 at 3.52 Å)", "Mg2": "4 Ga (2 at 2.85 and 2 at 2.86 Å), 2 Ag at 2.96 Å and 5 Mg (1 at 3.13 and 4 at 3.16 Å)", "Ag": "8 Mg (4 at 2.84 and 4 at 2.96 Å) and 4 Ga at 3.04 Å [cuboctahedron]", "Ga": "8 Mg (4 at 2.84, 2 at 2.85 and 2 at 2.86 Å) and 2 Ag at 3.04 Å"}, "shortest_distances_of_other_pairs_Å": {"Ga–Ga": 3.53}, "lowest_mixture_of_other_formulas": [{"formula": "Mg2Ga", "space_group": "P-62c", "share_of_atoms": 0.429, "formation_energy_eV_per_atom": -0.154, "structure_is_from": "the Materials Project"}, {"formula": "MgAg", "space_group": "Pm-3m", "share_of_atoms": 0.286, "formation_energy_eV_per_atom": -0.211, "structure_is_from": "the Materials Project"}, {"formula": "MgGa", "space_group": "Cmcm", "share_of_atoms": 0.286, "formation_energy_eV_per_atom": -0.173, "structure_is_by_analogy": true}], "energy_above_that_mixture_meV_per_atom": 63}, "notes_on_the_results": {"notes": ["No lower state came from starting with parallel or opposed spins."]}, "run_times": {"relaxation_and_ground_state": ["The learned potential PET-MAD, first guess at the structure, which DFT may not use (7 atoms): 17 s on 4 vCPUs (AMD EPYC).", "r²SCAN single point, 10 runs: from 7 s (7 atoms, 216 k-points, light settings) to 22 s (14 atoms, 108 k-points, spin-polarised, light settings) on 4 vCPUs (AMD EPYC), summing to 2.2 min.", "r²SCAN single point (14 atoms, 128 k-points, spin-polarised, light settings): 11 s on 16 vCPUs (AMD EPYC).", "r²SCAN relaxation (7 atoms, 288 k-points, 5 steps): 10 s on 16 vCPUs (AMD EPYC).", "r²SCAN single point with band energies (7 atoms, 336 k-points, bands at 249 k-points): 9 s on 16 vCPUs (AMD EPYC).", "Together these used 18 vCPU-minutes."]}}